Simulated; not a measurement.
{"title": "H• breaking the last Si–Si back bond of (*Si)SiBr₃, on Si(111), with one H on each top Si atom", "sort": "a radical's attack on the last back bond", "process": "chemical etching, by neutral molecules or atoms in a vacuum, with no ions, light or solvent", "equation": "(*Si)SiBr₃ + H(g) → *Si• + SiHBr₃(g)", "notation": "A star marks an atom that is bound to the rest of the solid, a dot a dangling bond, and (g) one molecule or atom in the gas.", "surface": "Si(111), with one H on each top Si atom. In place of one H, a further Si atom with Br, Br and Br was bound to the surface.", "molecules": ["H, hydrogen atom"], "series": [{"series": "A radical breaks one of a surface atom's bonds (the surface: Si(111), with one H on each top Si atom; the site: 1; the bond: to *Si (a back bond); the atom's end groups: Br₃; the atom's bonds to the solid: 1; the atom that the radical attacks: the reacting one; the added atom: Si)", "what_changes": "the etchant", "here": "H"}, {"series": "A radical breaks one of a surface atom's bonds (the etchant: H; the surface: Si(111), with one H on each top Si atom; the site: 1; the bond: to *Si (a back bond); the atom's bonds to the solid: 1; the atom that the radical attacks: the reacting one; the added atom: Si)", "what_changes": "the atom's end groups", "here": "Br₃"}], "method": {"slab": "The slab was cut from the bulk crystal, with 3 bilayers and an H-capped back. The lowest bilayer and its H are held. For this record DFT relaxed all but the 27 held atoms of the slab's 75 (Si₅₅H₁₇Br₃), in a periodic cell of 11.53 by 11.53 Å at 120° (1.15 nm²) that is 27.5 Å high. The cell's sides and the held atoms' places were set beforehand, with our DFT code, another plane-wave PAW code.", "dft": "Plane-wave PAW DFT in VASP 6.6.1, with a cutoff of 500 eV, a 2×2 mesh of k-points shifted from Γ by 0.5 and 0.5 of a step, Gaussian smearing of 0.01 eV and a dipole correction. Each gas is one molecule in a box, at the same cutoff. The PAW datasets are VASP's Br_GW, H_GW and Si, whose projectors are applied in real space on slabs. Structures were converged on r²SCAN+rVV10's own forces, to 0.03 eV/Å unless a doubt says otherwise, by our optimiser, in which a learned potential only chooses the next point. Each energy is then a single point from a fresh start, with its total moment held at a whole number. Where a closed shell on a slab had orbitals that polarise easily, or a narrow gap, a start with opposed moments was tried too, and a triplet if that won, if the gap was narrow or, in r²SCAN+rVV10, if one atom had filled and empty levels close together. A molecule with a small gap was tried at other total moments. Other methods began from r²SCAN+rVV10's moments, and on a slab kept an open shell's total. The lowest state is given, and that search can miss a lower one. The values in HSE06-D3(BJ), rev-vdW-DF2 and RPBE are such single points on r²SCAN+rVV10's structures, and not those methods' own minima or saddles. RPBE has no dispersion term, so can put a state that dispersion binds, as it does a large adsorbed molecule, far too high. Short launches in RPBE start each run, seed its spins, and print the charges of r²SCAN+rVV10's orbitals, which they then hold still. Their energies and forces, of which VASP can warn, aren't used. HSE06's exact exchange is on VASP's coarser grid (PRECFOCK = Fast), which by an estimate puts about 1% of such cases off by 0.02 to 0.05 eV, or over 10% of a small value.", "search": "Paths were searched with the potential PET-MAD (PET-MAD-S 1.6, learned from r²SCAN without spin), with D3(BJ) added. From 1 choice of reacting atoms it relaxed 80 poses with the bonds half made, tried to climb from 1 of them to saddles, and drove the bonds from 10 other starts, and found 10 paths, repeats included. The lowest paths, if any, were then tried in DFT. A lower path, or another reaction altogether, may exist. Any barrier between the gas and the path's start wasn't searched for in DFT. Beside those counts, a second search from 21 new starts, with another learned potential, offered DFT one further path. Paths that begin after some other reaction were refused. The lowest product was also sought by a second search, from new starts. Those searches gave DFT a path over a saddle, with its top at +0.13 eV from the reactants apart in r²SCAN+rVV10. In a further try DFT led the etchant to the bond along 5 open lines, which PET-MAD had helped to choose. On a line, one of the etchant's atoms was held near points 0.2 Å apart while the rest relaxed roughly, and was then let go. Saddles were sought freely from the humps of any line that ended as asked. Of 5 starts, 4 gave the step's new bonds with no other change, and 1 took the etchant to another atom or bond. The path that is given came from that try.", "clusters": "A value “on a cluster” is the slab's in HSE06-D3(BJ), plus the named method's less HSE06-D3(BJ)'s on H10Br3Si5, which is cut from each structure around the reacting atoms, with H on its 9 cut bonds. A gas is its own cluster. Those runs are PySCF's, all-electron and scalar-relativistic (X2C), with density fitting and no counterpoise correction. The functionals are in x2c-TZVPPall with added diffuse functions, and the VV10 and rVV10 terms are evaluated on densities that were converged without them. Whatever the cluster leaves out, such as most of a molecule's binding by dispersion, stays the hybrid's. As a test of the cut, the change from r²SCAN+rVV10 to HSE06-D3(BJ) in the reaction energy differs by 0.16 eV between cluster and slab, or 19% of that value. In six steps of deposition, ωB97M-V's values on a cluster lay a mean 0.07 eV (6%) from its values on the whole slab in our DFT code, mostly binding more, and 0.19 eV (25%) for one adsorption.", "zero_point_terms": "They are harmonic, from the vibrations of 9 atoms at and around the reacting bonds, with all the others held. DFT's are from central differences of 0.03 Å, which soften the turning of an X–H, so that a free H₂'s or HF's reads up to about 200i cm⁻¹. "}, "known_errors": ["For five abstractions of H from silanes and germane by H or Br atoms in the gas, whose measured activation energies are 0.03 to 0.22 eV, r²SCAN+rVV10 and HSE06-D3(BJ) gave no barrier, and CCSD(T) on r²SCAN+rVV10's paths was 67% too low, so all missed our mark. The highest step of one atom's removal didn't predict the measured activation energies of eight whole etches of Si and SiO₂, and missed our mark. Three of those, all by halogens or their atoms, had a stage for which no path to a stable product was found, and the other five were off by 0.8 eV on average (about 80%). These checks, and any counts of repeated searches, are from calculations in our DFT code, another code. The quickest 26 of 28 steps that were searched afresh in both codes had the same sort of outcome, though in one a search found only a part of the path. Their r²SCAN+rVV10 barriers and other energies differed by a mean 0.018 eV (under 2%), and by at most 0.05 eV but for two reaction energies (0.13 and 0.28 eV), whose searches probably found different products. The other 2 weren't compared.", "In a random 44 steps with a whole barrier, a harder search from another seed moved that by a mean 0.04 eV (3%), and lowered no highest saddle by over 0.05 eV, but in two it found only a barrier 0.3 or 0.5 eV (5 or 48%) higher. Of eight with a partial or stray path, it lowered one by 1.05 eV (75% of those barriers' mean). Of 11 with no barrier, it gave a saddle in one. ", "Energies are electronic ones, extrapolated to no smearing, with no zero-point, thermal or entropy terms and no spin–orbit coupling. They hold for this slab and coverage, and the slab's size wasn't varied for this case."], "doubts": ["Semilocal DFT spreads an unpaired electron too widely, which usually lowers a radical's barriers, and can remove them."], "reacting_bonds": {"mechanism_searched": "The radical binds to the reacting Si atom, and the bond parts. An attack on the bond's other atom is another step.", "site_and_mechanism": "directly", "bonds_to_form": ["Si72–H76"], "bonds_to_break": ["Si72–Si46"]}, "outcome": "No barrier was found along this path. DFT followed it to the reacted state. It starts 0.09 eV below the reactants apart, with the gas's nearest atom 2.6 Å from one of the surface's. The etchant was led in along one line, and was let go 1.7 Å from the atom at which it was aimed. From any point to a later one the energy rose by no more than 0.04 eV. The step's largest rise is from the path's end to the products apart. A free etchant may well be drawn to another atom first.", "values": [{"quantity": "barrier from the path's start to its end", "definition": "No saddle was found, in r²SCAN+rVV10. The other methods didn't test that.", "eV": {"r²SCAN+rVV10": 0.0}}, {"quantity": "largest rise", "definition": "Each method's own largest rise from one state to a later one, between the reactants and the products, among the states that it calculated. In r²SCAN+rVV10 it's from the path's end to the products apart.", "eV": {"r²SCAN+rVV10": 0.32, "HSE06-D3(BJ)": 0.52, "rev-vdW-DF2": 0.37, "RPBE": 0.0, "ωB97M-V on a cluster": 0.45}, "agreement": "The slab's 3 methods with dispersion span 0.20 eV, or 62% of r²SCAN+rVV10's value.", "zero_point_term_to_add_eV": {"r²SCAN+rVV10": 0.0}}, {"quantity": "reaction energy", "definition": "The energy of the products apart less that of the reactants apart. It's negative where the step releases energy. The surface after was relaxed from this path's end, and may not be in its lowest form.", "eV": {"r²SCAN+rVV10": -0.84, "HSE06-D3(BJ)": -0.47, "rev-vdW-DF2": -0.79, "RPBE": -1.64, "ωB97M-V on a cluster": -0.64}, "agreement": "The slab's 3 methods with dispersion agree on the sign, and span 0.37 eV, or 44% of r²SCAN+rVV10's value. RPBE, without dispersion, has the same sign as r²SCAN+rVV10.", "zero_point_term_to_add_eV": {"r²SCAN+rVV10": 0.21}}, {"quantity": "reaction energy before anything leaves", "definition": "The energy of the path's end less that of the reactants apart.", "eV": {"r²SCAN+rVV10": -1.16, "HSE06-D3(BJ)": -0.99, "rev-vdW-DF2": -1.16, "RPBE": -1.48, "ωB97M-V on a cluster": -1.09}, "agreement": "The slab's 3 methods with dispersion agree on the sign, and span 0.17 eV, or 15% of r²SCAN+rVV10's value. RPBE, without dispersion, has the same sign as r²SCAN+rVV10.", "zero_point_term_to_add_eV": {"r²SCAN+rVV10": 0.21}}, {"quantity": "desorption energy of what leaves", "definition": "The energy of the products apart less that of the path's end. It includes the surface's relaxation afterwards, and no barrier to it was searched for.", "eV": {"r²SCAN+rVV10": 0.32, "HSE06-D3(BJ)": 0.52, "rev-vdW-DF2": 0.37, "RPBE": -0.16, "ωB97M-V on a cluster": 0.45}, "agreement": "The slab's 3 methods with dispersion agree on the sign, and span 0.20 eV, or 62% of r²SCAN+rVV10's value. RPBE, without dispersion, has the opposite sign to r²SCAN+rVV10.", "zero_point_term_to_add_eV": {"r²SCAN+rVV10": 0.0}}], "notes": ["A separate search over sites and conformers found no product of this equation alone that lies more than 0.05 eV below this path's."], "states": {"about": "All of these are r²SCAN+rVV10's, unless a key names another method. An atom's number is its place in the cell, and a bonded neighbour is any atom within about 1.3 times the sum of the covalent radii, which at a saddle can be a mere contact. Energies count from the surface before the step, with any arriving gas far away. Stiff vibrations are the harmonic ones above 1300 cm⁻¹, of the atoms around the reacting bonds alone. An atom's moment is that within its Voronoi cell. A slab's gap and edges are those of the whole thin slab at its k-points, surface states and underside included, so they aren't the material's own. Those points omit Γ, so they can overstate even the slab's gap, and serve only to compare states. Where a molecule has no bound empty level, its LUMO is a state of its box. The dipole is the whole cell's, and is positive where its positive end is on top. Bader's charges are left out where their basins were doubtful, and on a slab with covalent bonds between like atoms, where their signs can mislead. Hirshfeld's are on another scale, and are usually several times smaller. ", "in_order": [{"state": "the surface before the step", "is": "a minimum", "lengths_Å": {"Si72–Si46": 2.36}, "bonded_neighbours_Å": {"Si46": "Si43 2.36, Si72 2.36, Si37 2.36, Si45 2.36", "Si72": "Br73 2.22, Br74 2.22, Br75 2.22, Si46 2.36"}, "hirshfeld_charges_e": {"Si46": -0.01, "Si72": 0.21}, "gap_eV": {"r²SCAN+rVV10": 1.43, "HSE06-D3(BJ)": 1.85}, "band_edges_from_the_vacuum_eV": {"r²SCAN+rVV10": {"highest_filled": -5.34, "lowest_empty": -3.91}, "HSE06-D3(BJ)": {"highest_filled": -5.59, "lowest_empty": -3.74}}, "dipole_e_Å": -0.18}, {"state": "the arriving gas", "is": "an atom of H", "bonded_neighbours_Å": {"H76": "none"}, "hirshfeld_charges_e": {"H76": 0.0}, "moments_muB": {"molecule": 1.0, "H76": 1.0}}, {"state": "the path's start", "is": "no minimum, but the outer end of the line along which the etchant was led", "energy_eV": -0.09, "lengths_Å": {"Si72–H76": 3.94, "Si72–Si46": 2.35}}, {"state": "the path's end", "is": "a minimum", "energy_eV": -1.16, "lengths_Å": {"Si72–H76": 1.47, "Si72–Si46": 4.0}, "stiff_vibrations_per_cm": [2266], "bonded_neighbours_Å": {"Si46": "Si43 2.32, Si37 2.32, Si45 2.32", "Si72": "H76 1.47, Br75 2.20, Br74 2.20, Br73 2.20", "H76": "Si72 1.47"}, "hirshfeld_charges_e": {"Si46": 0.02, "Si72": 0.28, "H76": -0.07}, "moments_muB": {"cell": 1.0, "Si46": 0.61}, "gap_eV": {"r²SCAN+rVV10": 1.12, "HSE06-D3(BJ)": 1.47}, "dipole_e_Å": -0.06}, {"state": "the surface after the step", "is": "a minimum", "bonded_neighbours_Å": {"Si46": "Si37 2.33, Si45 2.33, Si43 2.33"}, "hirshfeld_charges_e": {"Si46": 0.02}, "moments_muB": {"cell": 1.0, "Si46": 0.67}, "gap_eV": {"r²SCAN+rVV10": 1.11, "HSE06-D3(BJ)": 1.5}, "band_edges_from_the_vacuum_eV": {"r²SCAN+rVV10": {"highest_filled": -5.06, "lowest_empty": -3.96}, "HSE06-D3(BJ)": {"highest_filled": -5.3, "lowest_empty": -3.8}}, "dipole_e_Å": -0.01}, {"state": "the leaving gas", "is": "a molecule of SiHBr₃", "lengths_Å": {"Si72–H76": 1.47}, "stiff_vibrations_per_cm": [2277], "bonded_neighbours_Å": {"Si72": "H76 1.47, Br73 2.20, Br74 2.20, Br75 2.20", "H76": "Si72 1.47"}, "hirshfeld_charges_e": {"Si72": 0.29, "H76": -0.06}, "homo_lumo_gap_eV": {"r²SCAN+rVV10": 5.87, "HSE06-D3(BJ)": 6.57}}]}, "structures": {"about": "Positions in Å of the reacting groups and the atoms that hold them, with the vacuum along +z. The minima and saddles are r²SCAN+rVV10's. The slab is periodic in its plane, so two bonded atoms may be printed a cell apart.", "the path's start": "Si37 5.78 5.55 13.80; Si43 1.91 5.55 13.80; Si45 3.84 2.20 13.80; Si46 3.84 4.43 14.55; Si72 3.85 4.44 16.90; Br73 3.84 6.49 17.75; Br74 2.07 3.41 17.75; Br75 5.63 3.42 17.75; H76 3.89 0.60 17.79", "the path's end": "Si37 5.77 5.55 13.77; Si43 1.91 5.55 13.77; Si45 3.84 2.21 13.75; Si46 3.84 4.43 14.42; Si72 3.83 3.21 18.22; Br73 3.92 5.41 18.09; Br74 1.95 2.59 19.16; Br75 5.55 2.47 19.37; H76 3.90 2.65 16.86"}, "run_times": ["relaxations with the learned potential PET-MAD and D3(BJ) (75 atoms): 36 s on 8 vCPUs (AMD EPYC).", "search for the step's paths with the learned potential PET-MAD and D3(BJ) (76 atoms): 1,040 s on 16 vCPUs (AMD EPYC).", "starts for a second search with the learned potential PET-MAD and D3(BJ) (76 atoms): 82 s on 8 vCPUs (AMD EPYC).", "searches for saddles and their ends with a learned potential, and not DFT (76 atoms): 76 s on one shared H100.", "single points on a second search's paths with the learned potential PET-MAD and D3(BJ) (76 atoms): 44 s on 4 vCPUs (AMD EPYC).", "search for the lowest product with the learned potential PET-MAD and D3(BJ) (76 atoms): 78 s on 16 vCPUs (AMD EPYC).", "first guesses at the step's saddles with the learned potential PET-MAD and D3(BJ) (76 atoms): 111 s on 16 vCPUs (AMD EPYC).", "relaxations with a learned potential, and not DFT (71 atoms): 3 s on one shared H100.", "checks of the proposed structures with the learned potential PET-MAD and D3(BJ) (76 atoms): 29 s on 8 vCPUs (AMD EPYC).", "search for open lines to the bond with the learned potential PET-MAD and D3(BJ) (76 atoms): 183 s on 16 vCPUs (AMD EPYC).", "single points of a molecule or a capped cluster in HSE06-D3(BJ), ωB97M-V, r²SCAN+rVV10, in a triple-zeta basis, in PySCF, 3 runs (17 to 18 atoms): 147 to 396 s each on 16 vCPUs (AMD EPYC).", "single points of a molecule or a capped cluster in HSE06-D3(BJ), ωB97M-V, r²SCAN+rVV10, in a triple-zeta basis, in PySCF, 3 runs (1 to 13 atoms): 7 to 124 s each on 8 vCPUs (AMD EPYC, Intel Xeon)."]}